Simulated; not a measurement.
{"formula": "HfAl3", "space_group": "I4/mmm", "property": "relaxed structure and ground state", "method": {"name": "revPBE+D3", "program": "dft", "in_general": "The crystal is relaxed with density functional theory in a plane-wave PAW code, using revPBE+D3, with spin. That is revPBE, a GGA functional, with the D3(BJ) correction for dispersion forces. DFT starts from a learned potential's guess (PET-MAD or PET-OMat) where that lies near the starting structure, and from the starting structure too where the guess goes far. A few collinear magnetic orders are tried wherever a moment survives, and the relaxation keeps the starting symmetry unless such an order lowers it. All this is at 0 K, for perfectly ordered crystals, without zero-point energy, spin–orbit coupling or a Hubbard U."}, "structure": {"cell": {"a": 3.935, "c": 16.887}, "sites": [["Hf", "4e", 0, 0, 0.1196], ["Al", "4c", 0, 0.5, 0], ["Al", "4d", 0, 0.5, 0.25], ["Al", "4e", 0, 0, 0.3748]], "relaxed_in": "revPBE+D3", "starting_structure": "a calculated one from the Materials Project", "before_relaxation": {"space_group": "I4/mmm", "cell": {"a": 3.97, "c": 17.086}, "sites": [["Hf", "4e", 0, 0, 0.1194], ["Al", "4c", 0, 0.5, 0], ["Al", "4d", 0, 0.5, 0.25], ["Al", "4e", 0, 0, 0.3751]]}}, "values": {"volume_Å3_per_atom": 16.35, "density_g_per_cm3": 6.59, "formation_energy_eV_per_atom": -0.422, "band_gap_eV": 0.0, "magnetic_order": "none"}, "notes_on_the_results": {"notes": ["Relaxed HfAl₃: space group I4/mmm, 8 atoms in the primitive cell, 16.35 Å³ per atom, 6.59 g/cm³", "Neighbours: Hf has 12 Al (4 at 2.78, 4 at 2.82 and 4 at 2.95 Å) [cuboctahedron]. Al1 has 8 Al (4 at 2.78 and 4 at 2.89 Å) and 4 Hf at 2.82 Å [cuboctahedron]. Al2 has 8 Al (4 at 2.78 and 4 at 2.88 Å) and 4 Hf at 2.95 Å [cuboctahedron]. Al3 has 4 Hf at 2.78 Å and 8 Al (4 at 2.88 and 4 at 2.89 Å) [cuboctahedron]. The shortest Hf–Hf distance is 3.94 Å.", "Formation energy: −0.422 eV per atom, from hcp Hf (space group P6_3/mmc) and fcc Al (space group Fm-3m).", "Magnetism: no moments survive from a start with parallel spins.", "Band gap (revPBE+D3): none, so it is a metal. The density of states at the Fermi level, averaged over about 0.1 eV, is 0.28 per eV per atom."]}, "run_times": {"this_calculation": ["The learned potential PET-MAD, first guess at the structure, which DFT may not use (8 atoms): 7 s on 4 vCPUs (AMD EPYC).", "revPBE+D3 single point, 4 runs (8 atoms): from 3 s (243 k-points, light settings) to 5 s (675 k-points) on 4 vCPUs (AMD EPYC), summing to 16 s.", "revPBE+D3 relaxation (8 atoms, 400 k-points, 6 steps): 7 s on 4 vCPUs (AMD EPYC).", "revPBE+D3 single point with band energies (8 atoms, 400 k-points, bands at 157 k-points): 7 s on 4 vCPUs (AMD EPYC).", "s-dftd3, D3 dispersion energies at several volumes (8 atoms): 1 s on 4 vCPUs (AMD EPYC).", "Together these used 2.5 vCPU-minutes."]}}